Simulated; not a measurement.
{"formula": "Ba3Al2N4", "space_group": "C2/c", "property": "relaxed structure and formation energy", "method": {"name": "r²SCAN", "program": "dft", "known_error": "On compounds other than oxides and halides in our tests, it missed measured formation enthalpies by 0.06 eV per atom and volumes by 1.6% on average. Its competing phases and elements may have used any of our builds. Put on one zero, their energies agreed within 0.13 meV per atom in nine of ten, but about one magnetic run in fifty ended in another state."}, "notes": ["A learned potential took the relaxation's first steps, and DFT finished it. No distortion of lower symmetry was looked for, except any that an order of spins or orbitals brings, so the crystal may be unstable against one.", "The hull is built from a list of measured and predicted phases of these elements, in the same method. Most of those were relaxed by a learned potential and then loosely by DFT, which in a few left the potential's cell as it was.", "A label such as Ba1 counts that element's sites, in the structure's order.", "The formation energy is relative to bcc Ba, fcc Al and N₂ molecules.", "The gap in r²SCAN is typically 20 to 30% too narrow, by our tests."], "values": {"formation_energy_eV_per_atom": -1.031, "energy_above_hull_meV_per_atom": 91, "cohesive_energy_eV_per_atom": 4.64, "band_gap_eV": 1.64, "gap_is_direct": false, "least_direct_gap_eV": 1.77, "density_g_per_cm3": 5.51, "volume_Å3_per_atom": 17.48, "magnetic_order": "none", "dimensions_of_bonding": 3, "is_polar": false, "nearest_neighbours_Å": {"Al–N": 1.92, "Ba–N": 2.7}, "neighbours": {"Ba1": "6 N (2 at 2.74, 2 at 2.80 and 2 at 3.09 Å)", "Ba2": "7 N at 2.70 to 3.33 Å, 2 Al at 3.00 and 3.20 Å and 1 Ba at 3.32 Å [1 more N at 3.90 Å]", "Al": "4 N (1 at 1.92, 2 at 1.94 and 1 at 1.95 Å) and 1 Al at 2.62 Å [AlN₄ tetrahedron, angles 96 to 116°]", "N1": "2 Al at 1.94 and 1.95 Å (84° apart) and 5 Ba at 2.70 to 3.33 Å", "N2": "2 Al at 1.92 and 1.94 Å (141° apart) and 5 Ba at 2.72 to 3.25 Å"}, "lowest_mixture_of_other_formulas": [{"formula": "Ba12N7", "space_group": "P2/m", "share_of_atoms": 0.497, "formation_energy_eV_per_atom": -0.624, "structure_is_from": "our own calculations"}, {"formula": "AlN", "space_group": "P6_3mc", "share_of_atoms": 0.444, "formation_energy_eV_per_atom": -1.631, "structure_is_from": "the Materials Project"}, {"formula": "BaN2", "space_group": "C2/c", "share_of_atoms": 0.059, "formation_energy_eV_per_atom": -0.68, "structure_is_from": "the Materials Project"}], "energy_above_that_mixture_meV_per_atom": 43}, "measured": ["Measured on Ba3Al2N4 (orthorhombic, Pnna): density 5.457 g/cm³ (single crystal, calculated from lattice parameters)."], "structure": {"cell": {"a": 11.889, "b": 8.981, "c": 5.905, "beta": 93.47}, "sites": [["Ba", "4e", 0, 0.1008, 0.25], ["Ba", "8f", 0.1243, 0.3623, 0.5727], ["Al", "8f", 0.2138, 0.1181, 0.9361], ["N", "8f", 0.1353, 0.2978, 0.0195], ["N", "8f", 0.187, 0.0514, 0.6289]], "relaxed_in": "r²SCAN", "before_relaxation": {"source": "a calculated one from the Alexandria database", "space_group": "C2/c", "cell": {"a": 12.059, "b": 9.068, "c": 5.979, "beta": 93.4}, "sites": [["Ba", "4e", 0, 0.1035, 0.25], ["Ba", "8f", 0.1265, 0.3638, 0.5763], ["Al", "8f", 0.2124, 0.1181, 0.9363], ["N", "8f", 0.1367, 0.2992, 0.021], ["N", "8f", 0.1857, 0.0514, 0.6296]]}}, "notes_on_the_results": {"notes": ["Through its 6 N, Ba1 shares faces with 2 Ba, edges with 4 Ba and 4 Al, and corners with 10 Ba (Ba–N–Ba 108 to 164°) and 4 Al. Through its 7 N, Ba2 shares faces with 3 Ba and 1 Al, edges with 5 Ba and 3 Al, and corners with 9 Ba and 5 Al. Through its 4 N, Al shares a face with 1 Ba, edges with 5 Ba and 1 Al, and corners with 7 Ba and 2 Al (Al–N–Al 141°).", "The crystal lies 91 meV per atom above another structure of this formula, one from the Materials Project in space group Pnna. That structure has a formation energy of −1.123 eV per atom and 17.7 Å³ per atom, and is listed with 36 atoms in its primitive cell. On its own mesh of k-points, that structure's gap is 2.0 eV in r²SCAN. The Materials Project or the COD lists a sample in that space group.", "The relaxed crystal is itself among the listed phases, one built by analogy with a form of Ca₃Al₂N₄.", "No moments survive from a start with parallel spins.", "The band gap is indirect, from a point near k = (0.33, 0, 0.41) to Γ. The least direct gap lies at Γ. Here k is in the reciprocal axes of the conventional cell."]}, "run_times": {"relaxation_and_ground_state": ["The learned potential PET-MAD, first guess at the structure, which DFT may not use (18 atoms): 15 s on 4 vCPUs (AMD EPYC).", "r²SCAN single point (18 atoms, 30 k-points, spin-polarised): 28 s on 4 vCPUs (Intel Xeon).", "r²SCAN single point (18 atoms, 147 k-points): 14 s on 16 vCPUs (Intel Xeon).", "r²SCAN relaxation (18 atoms, 30 k-points, 5 steps): 7 s on 16 vCPUs (Intel Xeon).", "r²SCAN single point with band energies, 3 runs (18 atoms, 30 k-points): from 12 s (bands at 79 k-points) to 19 s (bands at 38 k-points) on 16 vCPUs (Intel Xeon), summing to 43 s.", "Together these used 20 vCPU-minutes."]}}